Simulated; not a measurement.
{"formula": "AuAsOS", "space_group": "P2_1", "property": "relaxed structure and formation energy", "method": {"name": "r²SCAN", "program": "dft", "known_error": "On compounds other than oxides and halides in our tests, it missed measured formation enthalpies by 0.06 eV per atom and volumes by 1.6% on average. Its competing phases and elements may have used any of our builds. Put on one zero, their energies agreed within 0.13 meV per atom in nine of ten, but about one magnetic run in fifty ended in another state."}, "notes": ["DFT took every step of the relaxation. No distortion of lower symmetry was looked for, except any that an order of spins or orbitals brings, so the crystal may be unstable against one.", "The values with spin–orbit coupling rest on a further run, with no atom moved. All the others leave it out.", "The hull is built from a list of measured and predicted phases of these elements, in the same method. Most of those were relaxed by a learned potential and then loosely by DFT, which in a few left the potential's cell as it was.", "In our tests the cohesive energies of 22 transition metals missed by 0.4 eV per atom on average, and a compound carries its elements' errors in proportion.", "A label such as Au1 counts that element's sites, in the structure's order.", "Our list of phases has no other structure of this formula, so none was compared.", "In our tests on compounds of Rh, Ir, Pd, Pt or Au with oxygen or a halogen, the gap in r²SCAN was typically 30 to 50% narrower than HSE06's, which may itself be too wide.", "With spin–orbit coupling a gap in r²SCAN is usually too narrow, so it needn't be nearer the real one than the gap without."], "caution": "Some of these results are doubtful; see the notes after them.", "values": {"formation_energy_eV_per_atom": -0.546, "energy_above_hull_meV_per_atom": 65, "cohesive_energy_eV_per_atom": 3.57, "band_gap_eV": 2.29, "gap_is_direct": false, "least_direct_gap_eV": 2.31, "density_g_per_cm3": 5.78, "volume_Å3_per_atom": 22.97, "magnetic_order": "none", "formation_energy_with_spin_orbit_eV_per_atom": -0.536, "band_gap_with_spin_orbit_eV": 2.15, "least_direct_gap_with_spin_orbit_eV": 2.17, "dimensions_of_bonding": 3, "is_polar": true, "nearest_neighbours_Å": {"As–O": 1.77, "Au–S": 2.28}, "neighbours": {"Au1": "2 S at 2.28 and 2.31 Å (172° apart) and 1 As at 3.08 Å [AuS₂As, flat, with angles of 88, 95 and 172°; 1 more As at 3.38 Å]", "Au2": "2 S at 2.30 and 2.31 Å (163° apart)", "As1": "3 O (1 at 1.78 and 2 at 1.81 Å) and 1 Au at 3.08 Å", "As2": "1 O at 1.77 Å and 2 S at 2.33 and 2.34 Å [AsOS₂ trigonal pyramid]", "O1 and O2": "2 As at 1.77 to 1.81 Å (127 to 138° apart)", "S1 and S2": "2 Au at 2.28 to 2.31 Å and 1 As at 2.33 to 2.34 Å"}, "shortest_distances_of_other_pairs_Å": {"Au–Au": 3.1, "Au–O": 3.44}, "lowest_mixture_of_other_formulas": [{"formula": "As2O3", "space_group": "P2_1/c", "share_of_atoms": 0.417, "formation_energy_eV_per_atom": -1.265, "structure_is_from": "the Materials Project"}, {"formula": "Au2AsS2", "space_group": "C2/m", "share_of_atoms": 0.417, "formation_energy_eV_per_atom": -0.15, "structure_is_from": "our own calculations"}, {"formula": "AuS", "space_group": "C2/m", "share_of_atoms": 0.167, "formation_energy_eV_per_atom": -0.126, "structure_is_from": "our own calculations"}], "energy_above_that_mixture_meV_per_atom": 65}, "structure": {"cell": {"a": 6.607, "b": 4.559, "c": 12.325, "beta": 98.16}, "sites": [["Au", "2a", 0.0544, 0, 0.1866], ["Au", "2a", 0.3406, 0.2102, -0.0003], ["As", "2a", 0.0335, 0.7502, 0.5926], ["As", "2a", 0.452, 0.3899, 0.7046], ["O", "2a", 0.0804, -0.077, 0.466], ["O", "2a", 0.2971, 0.6286, 0.6151], ["S", "2a", 0.2229, 0.2003, 0.8141], ["S", "2a", 0.3598, 0.2465, 0.1874]], "relaxed_in": "r²SCAN", "before_relaxation": {"source": "a calculated one from the Open Quantum Materials Database", "space_group": "P2_1", "cell": {"a": 6.363, "b": 4.828, "c": 11.648, "beta": 93.88}, "sites": [["Au", "2a", 0.0585, 0, 0.1881], ["Au", "2a", 0.351, 0.209, 0.0001], ["As", "2a", 0.0446, 0.7795, 0.5969], ["As", "2a", 0.4656, 0.399, 0.687], ["O", "2a", 0.1103, 0.0107, 0.4775], ["O", "2a", 0.3063, 0.6177, 0.5916], ["S", "2a", 0.2233, 0.2034, 0.8082], ["S", "2a", 0.3733, 0.2526, 0.1995]]}}, "notes_on_the_results": {"notes": ["The crystal's relaxation moved far from the starting structure.", "Through its 3 O, As1 shares corners with 3 As (As–O–As 127 to 138°). Through its 1 O and 2 S, As2 shares a corner with 1 As (As–O–As 138°). That count leaves out Au.", "Started from a learned potential's guess instead, DFT relaxes the crystal into another form, which isn't clearly lower.", "The formation energy is relative to fcc Au, black As (not its usual form), O₂ molecules and orthorhombic S₈.", "No moments survive from a start with parallel spins.", "The band gap is indirect, from the zone-boundary point k = (0, 0, 0.5) to a point near k = (0.12, 0, −0.35). At their nearest, the two edges' k-points lie 0.15 Å⁻¹ apart. The least direct gap lies at a point near k = (0.09, 0, −0.37). Here k is in the reciprocal axes of the conventional cell."]}, "run_times": {"relaxation_and_ground_state": ["The learned potential PET-MAD, first guess at the structure, which DFT may not use (16 atoms): 19 s on 4 vCPUs (AMD EPYC).", "r²SCAN single point, 3 runs (16 atoms): from 11 s (18 k-points) to 30 s (24 k-points, spin-polarised) on 4 vCPUs (AMD EPYC), summing to 71 s.", "r²SCAN single point, 2 runs (16 atoms): 15 s (120 k-points) and 16 s (96 k-points) on 16 vCPUs (AMD EPYC).", "r²SCAN relaxation, 2 runs (16 atoms, 32 k-points): 16 s (7 steps) and 21 s (9 steps) on 16 vCPUs (AMD EPYC).", "r²SCAN relaxation, 2 runs (16 atoms, 18 k-points): 13 s (2 steps) and 29 s (7 steps) on 4 vCPUs (AMD EPYC).", "r²SCAN single point with band energies, 3 runs (16 atoms, 32 k-points): from 14 s (bands at 51 k-points) to 20 s (bands at 67 k-points) on 16 vCPUs (AMD EPYC), summing to 54 s.", "r²SCAN single point with band energies, 2 runs (16 atoms, 32 k-points): 23 s (bands at 15 k-points) and 24 s (bands at 8 k-points) on 4 vCPUs (AMD EPYC).", "r²SCAN+SOC single point with band energies, 2 runs (16 atoms, 18 k-points): 20 s (bands at 14 k-points) and 26 s (with a search for the band edges over many further k-points) on 16 vCPUs (AMD EPYC).", "Together these used 57 vCPU-minutes."]}}